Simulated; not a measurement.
{"formula": "Ti3RhPd2", "space_group": "Pmmm", "property": "Bader charges", "method": {"name": "r²SCAN, with Bader's analysis of the density", "program": "our DFT code", "known_error": "In our tests on over 100 crystals, our DFT code's and VASP's mean charges of an element differed by 0.01 e in the median, and by about 0.3 e at most, in perchlorates, where our DFT code's match a calculation with all the electrons."}, "notes": ["A Bader charge is not an oxidation state: in a salt it's usually smaller, and in an alloy it also counts how the atoms share the space.", "Our own script averages the atoms' charges, and gives any maximum of the density on a bond between two like atoms of a non-metal or metalloid to those atoms.", "Electrons between the atoms, as in an electride, count as an atom's unless the density has a maximum there."], "caution": "The crystal's structure or ground state is in some doubt; see the notes after the results.", "values": {"mean_charges_e": {"Ti": 1.31, "Rh": -1.4, "Pd": -1.27}, "mean_basin_volumes_Å3": {"Ti": 10.4, "Rh": 19.8, "Pd": 20.1}}, "structure": {"cell": {"a": 2.883, "b": 3.688, "c": 8.584}, "sites": [["Ti", "1a", 0, 0, 0], ["Ti", "2q", 0, 0, 0.3427], ["Rh", "1h", 0.5, 0.5, 0.5], ["Pd", "2t", 0.5, 0.5, 0.1662]], "relaxed_in": "r²SCAN", "starting_structure": "a calculated one from the Alexandria database"}, "ground_state": {"method": "r²SCAN", "program": "our DFT code", "energy_above_hull_meV_per_atom": 53, "magnetic_order": "antiferromagnetic", "kind_of_order_is_decided_in_this_method": false}, "notes_on_the_results": {"notes": ["The remaining notes are on the crystal's structure and ground state.", "The crystal's relaxation began in space group P4/mmm with 6 atoms in the primitive cell, and didn't keep that symmetry.", "The magnetic order is undecided, since a start with parallel spins from this structure ends lower. Only some starts reach its moments, and DFT often gives such a metal moments that the real one lacks, so this one's may not be real.", "Against the structure on which the magnetic orders were first compared, the lowest one's relaxation strains the crystal by up to 13.0%.", "Relaxed from the crystal's structure, a start with parallel spins ends as low or lower, so the magnetic order is in doubt."]}, "run_times": {"this_property": ["Our DFT code, r²SCAN single point with Bader charges (12 atoms, 512 k-points, spin-polarised): 34 s on 16 vCPUs (AMD EPYC)."]}}